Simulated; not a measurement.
{"formula": "MoAl6", "space_group": "Cmcm", "property": "plasma frequency and Fermi velocity", "method": {"name": "r²SCAN", "program": "The DFT code and BoltzTraP2 26.3.1", "known_error": "In our tests on 28 metals, its plasma frequencies missed the measured ones by 13% in the median and were mostly too high, most of all in the magnets Fe and FeSn, at 1.7 and 2.6 times the measured."}, "notes": ["BoltzTraP2 interpolated the bands from 414 irreducible k-points. The sums over the Fermi surface are at 300 K, without spin–orbit coupling. The plasma frequency is Drude's, unscreened. All electrons are taken to have one mean free path λ, which isn't calculated. Correlations that make electrons heavier are left out."], "structure": {"cell": {"a": 7.665, "b": 6.755, "c": 8.981}, "sites": [["Mo", "4c", 0, 0.0483, 0.25], ["Al", "8e", 0.1745, 0, 0], ["Al", "8f", 0, 0.374, 0.1036], ["Al", "8g", 0.1801, 0.7124, 0.25]], "relaxed_in": "r²SCAN", "starting_structure": "a calculated one from the Alexandria database"}, "values": {"plasma_frequency_eV": 3.31, "rms_fermi_velocity_1e5_m_per_s": 4.41, "resistivity_times_mean_free_path_1e-16_ohm_m2": 21.7, "lowest_plasma_frequency_eV": 3.0, "highest_plasma_frequency_eV": 3.7, "resistivity_times_mean_free_path_along_best_axis_1e-16_ohm_m2": 16.6, "resistivity_times_mean_free_path_along_worst_axis_1e-16_ohm_m2": 28.8}, "ground_state": {"method": "r²SCAN", "program": "dft", "energy_above_hull_meV_per_atom": 120, "magnetic_order": "none"}, "notes_on_the_results": {"notes": ["The plasma frequency is 3.70 eV along c, 3.20 along a and 3.00 along b, with a root mean square of 3.31. On their own k-mesh, these sums have 0.36 states per eV and atom at the Fermi level.", "The resistivity times λ is 16.6 × 10⁻¹⁶ Ω m² along c, 23.1 along a and 28.8 along b, with a harmonic mean of 21.7."]}, "run_times": {"this_property": ["r²SCAN single point with band energies, 5 runs (14 atoms, 192 k-points): from 7 s (bands at 320 k-points) to 14 s (bands at 414 k-points) on 16 vCPUs, summing to 54 s.", "BoltzTraP2, band interpolation and Boltzmann transport, 3 runs (14 atoms, 7 bands): from 4 s (69 irreducible k-points) to 4 s (414 irreducible k-points) on 4 vCPUs (Intel Xeon), summing to 12 s.", "Together these used 15 vCPU-minutes."]}}